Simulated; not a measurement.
{"material": "amorphous SiO₂/largely crystalline HfO₂ with an oxide layer of 75% Be and 25% Li", "family": "dipole layers between amorphous silica and largely crystalline hafnia", "design": {"dopant": "Li", "codopant": "Be", "share": 75}, "added_cations_1e14_per_cm2": {"Be": 5.44, "Li": 1.81}, "method": "Learned potentials made this structure. NEP89 quenched the two films, and PET-MAD relaxed them, and then, with every mass set to 25 u, melted the middle of the stack at 5000 K, held it at 3200 K for 4.5 ps, cooled it to 1400 K in 9 ps and then to 100 K, and relaxed it. r²SCAN at 500 eV (PAW, Γ point, dipole correction) then relaxed it for up to 12 steps, towards 0.12 eV/Å. Atoms tagged 0 stayed where the potentials put them, and those tagged 2 moved as one body. The undoped stacks' and crystalline oxides' values were calculated beforehand in the DFT code, with the same PAW files. A threshold shift is the vacuum step of a blank, which is the same stack with a layer of HfO₂, less this stack's.", "check_against_measurements": "This method missed its check: for six elements, differences between mean shifts were 0.32 V off, where 0.25 was allowed and predicting no change gives 0.44. That supports a large change's direction, and not its size. The other quantities are unchecked. No measured shift was compared for Be. No measured shift was compared for Li.", "limits": "There is no silicon channel, gate metal or fixed charge, and the layer was put at the interface by hand. The potentials have no explicit long-range electrostatics. PET-MAD's energies favour large dipoles more than r²SCAN's do, so it probably exaggerates differences between layers. The slab's free faces can set its gap. The melt's height is fixed by an assumed volume for each oxide, which the added thickness mostly repeats.", "note": "This is one small glass. Its step scatters from glass to glass by 0.6 to 1.2 V, depending on the layer, so only the mean of many is a prediction. A state's shares are as the DFT code divides it among the atoms, and another division would give other shares.", "zero_of_the_shifts": "The blank only adds HfO₂ to HfO₂, which should shift nothing, yet its vacuum step lies 0.26 ± 0.05 V from that of the stack with no layer, for an unknown cause. So the zero of these shifts is unsure by about that much, and those from the blank were mostly more negative than the measured ones. This layer's mean shift is negative from the blank and positive from the stack with no layer, so the calculation doesn't show which way it moves a threshold.", "threshold_shift_of_all_cells_V": {"mean": -0.21, "standard_error": 0.079, "cells": 128, "mean_from_the_stack_with_no_layer": 0.055}, "r2SCAN": {"vacuum_step_hafnia_less_silica_eV": -1.15, "slab_gap_eV": 4.092, "highest_filled_state_shares": {"O": 0.93, "Si": 0.01, "Hf": 0.04, "Be": 0.02, "Li": 0.0}, "lowest_empty_state_shares": {"O": 0.4, "Si": 0.0, "Hf": 0.6, "Be": 0.0, "Li": 0.0}, "threshold_shift_V": -0.421, "largest_force_left_eV_per_angstrom": 0.096, "dopants": {"Be": {"effective_coordination_number": 3.11, "oxygen_bond_angstrom": 1.566, "share_of_its_oxygens_on_Si": 0.47, "share_of_its_oxygens_on_Hf": 0.65}, "Li": {"effective_coordination_number": 2.75, "oxygen_bond_angstrom": 1.933, "share_of_its_oxygens_on_Si": 0.83, "share_of_its_oxygens_on_Hf": 0.17}}, "Si_O_Si_bridges": 41, "oxygens_on_one_Si": 14, "O_O_bonds": 0}, "structure_from_the_learned_potentials": {"cell_angstrom": [10.5, 10.5, 27.0], "elements": "O Si Si O O Si Si O O Si O O O O O O Si Si O O O O O Si O O O O O Si O O Si Si Si O O O O O Si O Si O O Si O Si O O O O O O Si Si Si O Si O Si O O O O O Si Si Si O O O O O O O Hf O O Hf Hf O Hf O Hf O O Hf O O O Hf O O Hf O Hf O O Hf O O O O Hf O O O Hf Hf O O O Hf O Hf O Hf O O O Hf O Hf O Hf O O O Hf O O Hf O O Hf O Hf O O O Hf O O O O Be O O Be Li Li Be O O Be O Be Be", "tags": "011101101001001000001100111100000101100011010011010001100011010011011000122121121211212112122221111211222212211222212111211221121211122122112122111111111111111", "positions_angstrom": [[3.617, 1.126, 7.219], [0.338, 0.618, 11.698], [6.303, 1.435, 10.673], [7.452, 0.722, 9.736], [2.63, 7.328, 5.392], [7.062, 5.529, 11.462], [3.239, 1.635, 11.117], [6.095, 4.151, 5.629], [7.311, 6.645, 12.594], [1.507, 3.139, 6.015], [9.418, 0.23, 5.846], [2.238, 8.31, 9.974], [2.141, 4.634, 5.776], [0.182, 6.115, 5.838], [6.096, 2.89, 9.983], [10.441, 2.784, 5.683], [6.279, 2.517, 5.82], [1.749, 6.162, 6.168], [7.219, 9.412, 6.698], [8.988, 1.961, 7.769], [0.126, 4.382, 13.372], [1.989, 0.807, 11.796], [2.459, 2.173, 5.118], [8.832, 9.543, 6.799], [6.619, 4.227, 12.316], [4.644, 8.113, 10.986], [9.172, 7.728, 10.799], [2.55, 6.402, 11.689], [9.32, 8.074, 6.403], [2.61, 7.685, 8.488], [4.846, 8.746, 6.159], [6.202, 2.205, 7.418], [6.778, 5.261, 6.62], [9.6, 8.249, 12.297], [9.443, 6.507, 6.774], [10.07, 1.005, 10.279], [6.967, 1.626, 12.121], [1.699, 2.822, 7.61], [9.465, 6.393, 8.406], [7.808, 2.2, 5.368], [9.371, 5.178, 16.29], [5.963, 6.038, 10.366], [3.26, 8.761, 5.936], [0.45, 5.712, 10.49], [5.09, 1.649, 5.103], [9.194, 1.832, 6.144], [2.664, 1.642, 9.621], [3.076, 7.901, 11.392], [9.324, 9.931, 8.297], [8.387, 5.244, 10.585], [3.969, 6.852, 8.802], [2.619, 8.9, 7.413], [6.53, 4.688, 8.12], [10.254, 1.418, 12.973], [6.585, 2.84, 13.137], [3.077, 2.262, 8.246], [6.088, 8.315, 7.065], [6.265, 6.781, 6.575], [9.522, 6.273, 10.03], [0.144, 9.51, 12.044], [3.602, 1.123, 5.588], [3.299, 3.164, 11.662], [8.343, 5.433, 6.275], [1.749, 6.509, 7.776], [8.667, 8.744, 13.561], [0.053, 6.98, 12.836], [5.746, 3.326, 8.497], [8.964, 0.84, 9.051], [5.234, 7.32, 9.716], [5.972, 8.356, 8.698], [3.092, 10.142, 5.085], [4.138, 3.494, 8.346], [1.939, 6.086, 15.811], [0.386, 7.929, 19.891], [0.435, 9.68, 21.846], [10.465, 1.046, 15.92], [1.8, 9.678, 20.371], [5.606, 1.805, 16.068], [1.653, 2.661, 18.145], [7.049, 2.671, 20.389], [7.053, 7.044, 14.502], [5.638, 0.926, 19.901], [6.228, 4.705, 17.465], [6.622, 2.705, 18.263], [9.641, 4.422, 21.481], [0.132, 4.11, 16.183], [8.493, 9.676, 21.911], [1.121, 7.832, 16.839], [3.025, 8.727, 12.787], [8.161, 4.421, 20.103], [4.79, 6.43, 17.483], [7.049, 6.172, 20.389], [3.236, 9.676, 21.905], [8.495, 6.176, 21.911], [1.8, 2.677, 20.368], [3.79, 4.23, 16.593], [4.026, 8.023, 18.193], [2.203, 2.569, 14.457], [8.985, 5.871, 14.833], [7.052, 9.673, 20.385], [7.74, 0.575, 16.183], [1.849, 9.437, 18.233], [5.679, 2.672, 21.862], [5.634, 4.421, 19.903], [1.799, 6.178, 20.371], [2.915, 7.928, 20.087], [9.906, 9.228, 17.356], [8.164, 7.923, 20.098], [9.639, 7.924, 21.481], [4.008, 6.079, 15.325], [2.077, 6.383, 18.275], [5.635, 7.917, 19.902], [8.494, 2.671, 21.915], [9.641, 0.925, 21.48], [5.68, 6.17, 21.862], [3.865, 1.668, 15.073], [0.384, 4.427, 19.89], [1.105, 0.81, 17.574], [4.779, 9.79, 17.485], [7.856, 8.246, 15.986], [0.436, 2.677, 21.847], [0.283, 2.746, 14.39], [7.263, 9.571, 18.354], [4.382, 4.425, 21.483], [5.679, 9.674, 21.852], [1.972, 4.59, 17.259], [6.13, 5.552, 15.516], [2.918, 0.926, 20.085], [9.883, 6.5, 17.188], [4.383, 7.924, 21.483], [7.208, 6.303, 18.307], [3.132, 8.276, 16.337], [9.282, 9.787, 15.452], [2.914, 4.43, 20.087], [0.435, 6.176, 21.848], [6.267, 0.753, 17.713], [0.389, 0.931, 19.889], [4.384, 0.924, 21.482], [0.55, 8.788, 15.174], [2.799, 0.706, 16.538], [8.166, 0.924, 20.095], [8.393, 7.931, 17.897], [3.237, 2.677, 21.898], [3.237, 6.179, 21.902], [4.122, 10.223, 14.684], [7.578, 2.68, 14.381], [1.028, 6.237, 11.782], [5.112, 7.714, 14.364], [4.987, 2.652, 13.569], [7.089, 1.771, 15.471], [2.543, 4.742, 10.685], [1.415, 9.03, 13.565], [3.683, 9.822, 16.248], [3.834, 5.023, 13.761], [4.745, 0.917, 10.975], [3.908, 3.746, 12.982], [8.109, 4.394, 16.859], [4.175, 8.893, 13.845], [10.047, 5.718, 13.693]]}, "structure_after_r2SCAN": {"cell_angstrom": [10.5, 10.5, 27.0], "elements": "O Si Si O O Si Si O O Si O O O O O O Si Si O O O O O Si O O O O O Si O O Si Si Si O O O O O Si O Si O O Si O Si O O O O O O Si Si Si O Si O Si O O O O O Si Si Si O O O O O O O Hf O O Hf Hf O Hf O Hf O O Hf O O O Hf O O Hf O Hf O O Hf O O O O Hf O O O Hf Hf O O O Hf O Hf O Hf O O O Hf O Hf O Hf O O O Hf O O Hf O O Hf O Hf O O O Hf O O O O Be O O Be Li Li Be O O Be O Be Be", "tags": "011101101001001000001100111100000101100011010011010001100011010011011000122121121211212112122221111211222212211222212111211221121211122122112122111111111111111", "positions_angstrom": [[3.617, 1.126, 7.219], [0.362, 0.65, 11.648], [6.324, 1.419, 10.657], [7.466, 0.7, 9.725], [2.63, 7.328, 5.392], [7.098, 5.56, 11.394], [3.267, 1.649, 11.089], [6.095, 4.151, 5.629], [7.358, 6.688, 12.503], [1.507, 3.139, 6.015], [9.418, 0.23, 5.846], [2.247, 8.322, 9.965], [2.141, 4.634, 5.776], [0.182, 6.115, 5.838], [6.109, 2.872, 9.97], [10.441, 2.784, 5.683], [6.279, 2.517, 5.82], [1.749, 6.162, 6.168], [7.219, 9.412, 6.698], [8.988, 1.961, 7.769], [0.153, 4.447, 13.223], [2.008, 0.85, 11.788], [2.459, 2.173, 5.118], [8.832, 9.543, 6.799], [6.621, 4.261, 12.209], [4.662, 8.114, 10.971], [9.225, 7.739, 10.732], [2.575, 6.408, 11.657], [9.32, 8.074, 6.403], [2.61, 7.685, 8.488], [4.846, 8.746, 6.159], [6.202, 2.205, 7.418], [6.778, 5.261, 6.62], [9.652, 8.289, 12.212], [9.443, 6.507, 6.774], [10.089, 1.047, 10.242], [7.011, 1.644, 12.092], [1.699, 2.822, 7.61], [9.465, 6.393, 8.406], [7.808, 2.2, 5.368], [9.431, 5.255, 16.172], [5.993, 6.047, 10.309], [3.26, 8.761, 5.936], [0.499, 5.706, 10.455], [5.09, 1.649, 5.103], [9.194, 1.832, 6.144], [2.688, 1.593, 9.599], [3.093, 7.907, 11.37], [9.324, 9.931, 8.297], [8.435, 5.242, 10.556], [3.969, 6.852, 8.802], [2.619, 8.9, 7.413], [6.53, 4.688, 8.12], [10.264, 1.429, 12.93], [6.623, 2.9, 13.053], [3.077, 2.262, 8.246], [6.088, 8.315, 7.065], [6.265, 6.781, 6.575], [9.57, 6.269, 10.009], [0.199, 9.538, 11.95], [3.602, 1.123, 5.588], [3.324, 3.202, 11.564], [8.343, 5.433, 6.275], [1.749, 6.509, 7.776], [8.698, 8.812, 13.436], [0.092, 7.026, 12.767], [5.746, 3.326, 8.497], [8.971, 0.844, 9.038], [5.238, 7.322, 9.702], [5.972, 8.356, 8.698], [3.092, 10.142, 5.085], [4.138, 3.494, 8.346], [2.0, 6.156, 15.657], [0.446, 8.028, 19.715], [0.495, 9.779, 21.67], [10.514, 1.157, 15.787], [1.861, 9.777, 20.195], [5.668, 1.911, 15.936], [1.713, 2.751, 17.976], [7.11, 2.771, 20.214], [7.104, 7.129, 14.398], [5.699, 1.026, 19.725], [6.291, 4.789, 17.321], [6.69, 2.791, 18.104], [9.702, 4.522, 21.306], [0.189, 4.193, 16.04], [8.554, 9.775, 21.735], [1.174, 7.932, 16.677], [3.053, 8.756, 12.744], [8.221, 4.52, 19.927], [4.838, 6.52, 17.328], [7.11, 6.272, 20.213], [3.297, 9.776, 21.73], [8.556, 6.275, 21.735], [1.861, 2.776, 20.192], [3.85, 4.301, 16.45], [4.073, 8.108, 18.023], [2.253, 2.671, 14.334], [9.022, 5.941, 14.724], [7.113, 9.773, 20.209], [7.806, 0.676, 16.03], [1.907, 9.524, 18.069], [5.74, 2.771, 21.686], [5.694, 4.52, 19.727], [1.86, 6.278, 20.195], [2.976, 8.028, 19.911], [9.968, 9.328, 17.201], [8.224, 8.023, 19.922], [9.7, 8.024, 21.305], [4.067, 6.156, 15.171], [2.146, 6.492, 18.108], [5.696, 8.016, 19.726], [8.554, 2.77, 21.739], [9.702, 1.024, 21.304], [5.741, 6.269, 21.686], [3.914, 1.766, 14.966], [0.444, 4.526, 19.714], [1.154, 0.899, 17.423], [4.836, 9.881, 17.324], [7.91, 8.344, 15.853], [0.497, 2.777, 21.671], [0.338, 2.829, 14.275], [7.336, 9.673, 18.185], [4.443, 4.525, 21.307], [5.739, 9.773, 21.676], [2.038, 4.681, 17.111], [6.187, 5.625, 15.384], [2.978, 1.025, 19.909], [9.95, 6.583, 17.047], [4.443, 8.024, 21.307], [7.27, 6.408, 18.135], [3.182, 8.377, 16.168], [9.327, 9.892, 15.302], [2.974, 4.529, 19.911], [0.496, 6.275, 21.672], [6.32, 0.836, 17.558], [0.449, 1.031, 19.713], [4.444, 1.024, 21.306], [0.588, 8.884, 15.021], [2.844, 0.78, 16.394], [8.227, 1.023, 19.919], [8.466, 8.03, 17.751], [3.298, 2.776, 21.722], [3.297, 6.278, 21.727], [4.198, 10.325, 14.551], [7.627, 2.814, 14.289], [1.06, 6.212, 11.769], [5.171, 7.802, 14.255], [5.023, 2.705, 13.45], [7.158, 1.893, 15.37], [2.499, 4.765, 10.594], [1.458, 9.159, 13.452], [3.74, 9.915, 16.096], [3.921, 5.088, 13.623], [4.767, 0.916, 10.978], [3.968, 3.804, 12.857], [8.176, 4.47, 16.746], [4.227, 8.977, 13.759], [10.074, 5.774, 13.595]]}, "run_times": ["melt and quench of 2 cells with the learned potential PET-MAD, 64 runs (159 atoms): 2,230 to 5,603 s each on 4 vCPUs (AMD EPYC, Intel Xeon).", "r²SCAN relaxation, 128 runs (159 atoms): 107 to 1,411 s each on 16 vCPUs (AMD EPYC, Intel Xeon).", "HSE06 single point, 4 runs (159 atoms): 487 to 757 s each on 16 vCPUs (AMD EPYC, Intel Xeon)."]}